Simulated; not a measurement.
{"series": "on hydroxylated monoclinic HfO₂(-111), with 2.3 terminal OH and 2.3 bridging OH per nm²: a precursor of Co binds at O–H and loses Cp as CpH", "what_changes": "the rest of the precursor", "about": "These values are gathered from the members' own records, and the series may have further members that aren't given here. A pair of members is compared in the methods that have both. The methods disagree on it if two put it in opposite orders, each by more than any stated margin, and it's otherwise too close to tell if one is within that margin. Signs are counted likewise. A percentage is null where the mean size is within the margin. Agreement between methods doesn't show that they're right.", "quantities": [{"quantity": "the barrier from the lowest earlier minimum on the surface to the saddle, in eV", "methods_and_checks": ["Plane-wave PAW DFT on slabs in the DFT code, with no zero-point terms. A learned potential proposed the structures, r²SCAN+rVV10 converged them, and any other method is a single point on those. This sort of step missed our check against measurements. Against 4 measured apparent activation energies, of silanes with silica's OH and of water with Al–CH₃, with zero-point terms added, r²SCAN+rVV10 was off by 0.27 eV on average (31% of their mean size), and too low in 2. On the same structures the error was 0.26 eV (30%) in HSE06-D3(BJ), 0.28 eV (33%) in rev-vdW-DF2, 0.48 eV (56%) in RPBE. Of 5 differences over 0.3 eV between those cases, r²SCAN+rVV10 had the right sign in 3, and was off by 0.45 eV (55%) on average. One reference was measured in supercritical CO₂, and one is our slope through two measured rates. No barrier of a metal precursor, or on a nitride, was checked. As a rough test of energies, one molecule's ligand exchanges in r²SCAN+rVV10 released this share of a whole cycle's measured heat, which includes the film's condensation: 72% for Al₂O₃. RPBE has no dispersion term, so can put a state that dispersion binds, as it does a large adsorbed molecule, far too high. The methods' agreement is therefore also counted without it."], "members": [{"member": "CoCp(CO)₂", "note": "Its own record lists a doubt. It counts from the gas bound at another site.", "r²SCAN+rVV10": 1.43, "HSE06-D3(BJ)": 1.38, "rev-vdW-DF2": 1.64, "RPBE": 1.99}, {"member": "CoCp₂", "note": "Its own record lists a doubt. It counts from the gas bound at another site. Its path starts with a bond already parted, so its barrier may be only a later part's.", "r²SCAN+rVV10": 1.24, "HSE06-D3(BJ)": 1.2, "rev-vdW-DF2": 1.23, "RPBE": 1.59}], "agreement": {"margin": 0.03, "all methods but RPBE": {"on_each_member's_sign": {"agree": 2, "disagree": 0}, "on_each_pair's_order": {"agree": 1, "disagree": 0}}, "all methods": {"on_each_member's_sign": {"agree": 2, "disagree": 0}, "on_each_pair's_order": {"agree": 1, "disagree": 0}}, "HSE06-D3(BJ) against r²SCAN+rVV10": {"on_each_member's_sign": {"agree": 2, "disagree": 0}, "on_each_pair's_order": {"agree": 1, "disagree": 0}, "mean_difference": -0.045, "mean_absolute_difference_as_percent_of_the_mean_size": 3.4, "mean_absolute_difference_in_changes_between_members_as_percent_of_their_mean_size": 5.3}, "rev-vdW-DF2 against r²SCAN+rVV10": {"on_each_member's_sign": {"agree": 2, "disagree": 0}, "on_each_pair's_order": {"agree": 1, "disagree": 0}, "mean_difference": 0.1, "mean_absolute_difference_as_percent_of_the_mean_size": 8.2, "mean_absolute_difference_in_changes_between_members_as_percent_of_their_mean_size": 115.8}, "RPBE against r²SCAN+rVV10": {"on_each_member's_sign": {"agree": 2, "disagree": 0}, "on_each_pair's_order": {"agree": 1, "disagree": 0}, "mean_difference": 0.455, "mean_absolute_difference_as_percent_of_the_mean_size": 34.1, "mean_absolute_difference_in_changes_between_members_as_percent_of_their_mean_size": 110.5}}}, {"quantity": "the largest rise on the whole way from the reactants to the products, any desorption included, in eV", "methods_and_checks": ["Plane-wave PAW DFT on slabs in the DFT code, with no zero-point terms. A learned potential proposed the structures, r²SCAN+rVV10 converged them, and any other method is a single point on those. This sort of step missed our check against measurements. Against 4 measured apparent activation energies, of silanes with silica's OH and of water with Al–CH₃, with zero-point terms added, r²SCAN+rVV10 was off by 0.27 eV on average (31% of their mean size), and too low in 2. On the same structures the error was 0.26 eV (30%) in HSE06-D3(BJ), 0.28 eV (33%) in rev-vdW-DF2, 0.48 eV (56%) in RPBE. Of 5 differences over 0.3 eV between those cases, r²SCAN+rVV10 had the right sign in 3, and was off by 0.45 eV (55%) on average. One reference was measured in supercritical CO₂, and one is our slope through two measured rates. No barrier of a metal precursor, or on a nitride, was checked. As a rough test of energies, one molecule's ligand exchanges in r²SCAN+rVV10 released this share of a whole cycle's measured heat, which includes the film's condensation: 72% for Al₂O₃. RPBE has no dispersion term, so can put a state that dispersion binds, as it does a large adsorbed molecule, far too high. The methods' agreement is therefore also counted without it."], "members": [{"member": "CoCp(CO)₂", "note": "Its own record lists a doubt. It counts from the gas bound at another site.", "r²SCAN+rVV10": 1.71, "HSE06-D3(BJ)": 1.65, "rev-vdW-DF2": 1.64, "RPBE": 2.47}, {"member": "CoCp₂", "note": "Its own record lists a doubt. It counts from the gas bound at another site. Its path starts with a bond already parted, so its barrier may be only a later part's.", "r²SCAN+rVV10": 1.24, "HSE06-D3(BJ)": 1.2, "rev-vdW-DF2": 1.53, "RPBE": 1.86}], "agreement": {"margin": 0.03, "all methods but RPBE": {"on_each_member's_sign": {"agree": 2, "disagree": 0}, "on_each_pair's_order": {"agree": 1, "disagree": 0}}, "all methods": {"on_each_member's_sign": {"agree": 2, "disagree": 0}, "on_each_pair's_order": {"agree": 1, "disagree": 0}}, "HSE06-D3(BJ) against r²SCAN+rVV10": {"on_each_member's_sign": {"agree": 2, "disagree": 0}, "on_each_pair's_order": {"agree": 1, "disagree": 0}, "mean_difference": -0.05, "mean_absolute_difference_as_percent_of_the_mean_size": 3.4, "mean_absolute_difference_in_changes_between_members_as_percent_of_their_mean_size": 4.3}, "rev-vdW-DF2 against r²SCAN+rVV10": {"on_each_member's_sign": {"agree": 2, "disagree": 0}, "on_each_pair's_order": {"agree": 1, "disagree": 0}, "mean_difference": 0.11, "mean_absolute_difference_as_percent_of_the_mean_size": 12.2, "mean_absolute_difference_in_changes_between_members_as_percent_of_their_mean_size": 76.6}, "RPBE against r²SCAN+rVV10": {"on_each_member's_sign": {"agree": 2, "disagree": 0}, "on_each_pair's_order": {"agree": 1, "disagree": 0}, "mean_difference": 0.69, "mean_absolute_difference_as_percent_of_the_mean_size": 46.8, "mean_absolute_difference_in_changes_between_members_as_percent_of_their_mean_size": 29.8}}}, {"quantity": "the saddle's energy from the gas, in eV", "methods_and_checks": ["Plane-wave PAW DFT on slabs in the DFT code, with no zero-point terms. A learned potential proposed the structures, r²SCAN+rVV10 converged them, and any other method is a single point on those. This sort of step missed our check against measurements. Against 4 measured apparent activation energies, of silanes with silica's OH and of water with Al–CH₃, with zero-point terms added, r²SCAN+rVV10 was off by 0.27 eV on average (31% of their mean size), and too low in 2. On the same structures the error was 0.26 eV (30%) in HSE06-D3(BJ), 0.28 eV (33%) in rev-vdW-DF2, 0.48 eV (56%) in RPBE. Of 5 differences over 0.3 eV between those cases, r²SCAN+rVV10 had the right sign in 3, and was off by 0.45 eV (55%) on average. One reference was measured in supercritical CO₂, and one is our slope through two measured rates. No barrier of a metal precursor, or on a nitride, was checked. As a rough test of energies, one molecule's ligand exchanges in r²SCAN+rVV10 released this share of a whole cycle's measured heat, which includes the film's condensation: 72% for Al₂O₃. RPBE has no dispersion term, so can put a state that dispersion binds, as it does a large adsorbed molecule, far too high. The methods' agreement is therefore also counted without it."], "members": [{"member": "CoCp(CO)₂", "note": "Its own record lists a doubt.", "r²SCAN+rVV10": 0.37, "HSE06-D3(BJ)": 0.32, "rev-vdW-DF2": 0.87, "RPBE": 2.47}, {"member": "CoCp₂", "note": "Its own record lists a doubt. Its path starts with a bond already parted, so its barrier may be only a later part's.", "r²SCAN+rVV10": 0.22, "HSE06-D3(BJ)": 0.17, "rev-vdW-DF2": 0.42, "RPBE": 1.86}], "agreement": {"margin": 0.03, "all methods but RPBE": {"on_each_member's_sign": {"agree": 2, "disagree": 0}, "on_each_pair's_order": {"agree": 1, "disagree": 0}}, "all methods": {"on_each_member's_sign": {"agree": 2, "disagree": 0}, "on_each_pair's_order": {"agree": 1, "disagree": 0}}, "HSE06-D3(BJ) against r²SCAN+rVV10": {"on_each_member's_sign": {"agree": 2, "disagree": 0}, "on_each_pair's_order": {"agree": 1, "disagree": 0}, "mean_difference": -0.05, "mean_absolute_difference_as_percent_of_the_mean_size": 16.9, "mean_absolute_difference_in_changes_between_members_as_percent_of_their_mean_size": 0.0}, "rev-vdW-DF2 against r²SCAN+rVV10": {"on_each_member's_sign": {"agree": 2, "disagree": 0}, "on_each_pair's_order": {"agree": 1, "disagree": 0}, "mean_difference": 0.35, "mean_absolute_difference_as_percent_of_the_mean_size": 118.6, "mean_absolute_difference_in_changes_between_members_as_percent_of_their_mean_size": 200.0}, "RPBE against r²SCAN+rVV10": {"on_each_member's_sign": {"agree": 2, "disagree": 0}, "on_each_pair's_order": {"agree": 1, "disagree": 0}, "mean_difference": 1.87, "mean_absolute_difference_as_percent_of_the_mean_size": 633.9, "mean_absolute_difference_in_changes_between_members_as_percent_of_their_mean_size": 306.7}}}, {"quantity": "the adsorption energy, in eV", "methods_and_checks": ["Plane-wave PAW DFT on slabs in the DFT code, with no zero-point terms. A learned potential proposed the structures, r²SCAN+rVV10 converged them, and any other method is a single point on those. This sort of step missed our check against measurements. Against 4 measured apparent activation energies, of silanes with silica's OH and of water with Al–CH₃, with zero-point terms added, r²SCAN+rVV10 was off by 0.27 eV on average (31% of their mean size), and too low in 2. On the same structures the error was 0.26 eV (30%) in HSE06-D3(BJ), 0.28 eV (33%) in rev-vdW-DF2, 0.48 eV (56%) in RPBE. Of 5 differences over 0.3 eV between those cases, r²SCAN+rVV10 had the right sign in 3, and was off by 0.45 eV (55%) on average. One reference was measured in supercritical CO₂, and one is our slope through two measured rates. No barrier of a metal precursor, or on a nitride, was checked. As a rough test of energies, one molecule's ligand exchanges in r²SCAN+rVV10 released this share of a whole cycle's measured heat, which includes the film's condensation: 72% for Al₂O₃. RPBE has no dispersion term, so can put a state that dispersion binds, as it does a large adsorbed molecule, far too high. The methods' agreement is therefore also counted without it."], "members": [{"member": "CoCp(CO)₂", "note": "Its own record lists a doubt.", "r²SCAN+rVV10": -1.06, "HSE06-D3(BJ)": -1.06, "rev-vdW-DF2": -0.77, "RPBE": 0.48}, {"member": "CoCp₂", "note": "Its own record lists a doubt. Its path starts with a bond already parted, so its barrier may be only a later part's.", "r²SCAN+rVV10": -1.02, "HSE06-D3(BJ)": -1.03, "rev-vdW-DF2": -0.82, "RPBE": 0.26}], "agreement": {"margin": 0.03, "all methods but RPBE": {"on_each_member's_sign": {"agree": 2, "disagree": 0}, "on_each_pair's_order": {"agree": 0, "disagree": 1}}, "all methods": {"on_each_member's_sign": {"agree": 0, "disagree": 2}, "on_each_pair's_order": {"agree": 0, "disagree": 1}}, "HSE06-D3(BJ) against r²SCAN+rVV10": {"on_each_member's_sign": {"agree": 2, "disagree": 0}, "on_each_pair's_order": {"agree": 0, "disagree": 0, "too_close_to_tell": 1}, "mean_difference": -0.005, "mean_absolute_difference_as_percent_of_the_mean_size": 0.5, "mean_absolute_difference_in_changes_between_members_as_percent_of_their_mean_size": 25.0}, "rev-vdW-DF2 against r²SCAN+rVV10": {"on_each_member's_sign": {"agree": 2, "disagree": 0}, "on_each_pair's_order": {"agree": 0, "disagree": 1}, "mean_difference": 0.245, "mean_absolute_difference_as_percent_of_the_mean_size": 23.6, "mean_absolute_difference_in_changes_between_members_as_percent_of_their_mean_size": 225.0}, "RPBE against r²SCAN+rVV10": {"on_each_member's_sign": {"agree": 0, "disagree": 2}, "on_each_pair's_order": {"agree": 0, "disagree": 1}, "mean_difference": 1.41, "mean_absolute_difference_as_percent_of_the_mean_size": 135.6, "mean_absolute_difference_in_changes_between_members_as_percent_of_their_mean_size": 650.0}}}, {"quantity": "the reaction energy, in eV", "methods_and_checks": ["Plane-wave PAW DFT on slabs in the DFT code, with no zero-point terms. A learned potential proposed the structures, r²SCAN+rVV10 converged them, and any other method is a single point on those. This sort of step missed our check against measurements. Against 4 measured apparent activation energies, of silanes with silica's OH and of water with Al–CH₃, with zero-point terms added, r²SCAN+rVV10 was off by 0.27 eV on average (31% of their mean size), and too low in 2. On the same structures the error was 0.26 eV (30%) in HSE06-D3(BJ), 0.28 eV (33%) in rev-vdW-DF2, 0.48 eV (56%) in RPBE. Of 5 differences over 0.3 eV between those cases, r²SCAN+rVV10 had the right sign in 3, and was off by 0.45 eV (55%) on average. One reference was measured in supercritical CO₂, and one is our slope through two measured rates. No barrier of a metal precursor, or on a nitride, was checked. As a rough test of energies, one molecule's ligand exchanges in r²SCAN+rVV10 released this share of a whole cycle's measured heat, which includes the film's condensation: 72% for Al₂O₃. RPBE has no dispersion term, so can put a state that dispersion binds, as it does a large adsorbed molecule, far too high. The methods' agreement is therefore also counted without it."], "members": [{"member": "CoCp(CO)₂", "note": "Its own record lists a doubt. In rev-vdW-DF2 another of its products lies lower.", "r²SCAN+rVV10": 0.6, "HSE06-D3(BJ)": 0.19, "rev-vdW-DF2": 1.2, "RPBE": 1.17}, {"member": "CoCp₂", "note": "Its own record lists a doubt. In HSE06-D3(BJ) another of its products lies lower. Its path starts with a bond already parted, so its barrier may be only a later part's.", "r²SCAN+rVV10": -0.06, "HSE06-D3(BJ)": -0.17, "rev-vdW-DF2": 0.11, "RPBE": 0.78}], "agreement": {"margin": 0.03, "all methods but RPBE": {"on_each_member's_sign": {"agree": 1, "disagree": 1}, "on_each_pair's_order": {"agree": 1, "disagree": 0}}, "all methods": {"on_each_member's_sign": {"agree": 1, "disagree": 1}, "on_each_pair's_order": {"agree": 1, "disagree": 0}}, "HSE06-D3(BJ) against r²SCAN+rVV10": {"on_each_member's_sign": {"agree": 2, "disagree": 0}, "on_each_pair's_order": {"agree": 1, "disagree": 0}, "mean_difference": -0.26, "mean_absolute_difference_as_percent_of_the_mean_size": 78.8, "mean_absolute_difference_in_changes_between_members_as_percent_of_their_mean_size": 45.5}, "rev-vdW-DF2 against r²SCAN+rVV10": {"on_each_member's_sign": {"agree": 1, "disagree": 1}, "on_each_pair's_order": {"agree": 1, "disagree": 0}, "mean_difference": 0.385, "mean_absolute_difference_as_percent_of_the_mean_size": 116.7, "mean_absolute_difference_in_changes_between_members_as_percent_of_their_mean_size": 65.2}, "RPBE against r²SCAN+rVV10": {"on_each_member's_sign": {"agree": 1, "disagree": 1}, "on_each_pair's_order": {"agree": 1, "disagree": 0}, "mean_difference": 0.705, "mean_absolute_difference_as_percent_of_the_mean_size": 213.6, "mean_absolute_difference_in_changes_between_members_as_percent_of_their_mean_size": 40.9}}}]}